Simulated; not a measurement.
{"material": "amorphous SiO₂/largely crystalline HfO₂ with an oxide layer of 50% Nd and 50% Sc, at 3.6×10¹⁴ cations/cm²", "family": "thinner and thicker dipole layers between amorphous silica and largely crystalline hafnia", "design": {"dopant": "Sc", "codopant": "Nd", "share": 50, "cations": 4}, "added_cations_1e14_per_cm2": {"Nd": 1.81, "Sc": 1.81}, "method": "Learned potentials made this structure. NEP89 quenched the two films, and PET-MAD relaxed them, and then, with every mass set to 25 u, melted the middle of the stack at 5000 K, held it at 3200 K for 4.5 ps, cooled it to 1400 K in 9 ps and then to 100 K, and relaxed it. r²SCAN in our DFT code at 500 eV (PAW, Γ point, dipole correction) then relaxed it for up to 12 steps, towards 0.12 eV/Å. Atoms tagged 0 stayed where the potentials put them, and those tagged 2 moved as one body. The undoped stacks' and crystalline oxides' values were calculated beforehand in our DFT code, with the same PAW files. A threshold shift is the vacuum step of a blank, which is the same stack with a layer of HfO₂, less this stack's. The learned potential is poor for open 4f shells, so it melted La in place of Nd, and only the DFT relaxation tells the two apart. There Nd is trivalent, with its 4f electrons held in the core, so their levels are left out of the gap. The blank's layer has as many cations as this one. What HSE06 adds to the blank is taken from a blank with eight. No cell was tested for whether bonds still join the silica to the hafnia.", "check_against_measurements": "At this dose the method failed its check. With La, Al and Y, mean shifts from the blank were 0.165 V off, where predicting no shift gives 0.166, though the three came out in the measured order. From the stack with no layer, which wasn't the check's zero, they were 0.05 V off. The measured values were interpolated or scaled from other doses, and the other elements and quantities are unchecked at this one. No measured shift was compared for Nd. Measured with Sc alone, in other stacks: −0.05 V for a whole film of its oxide, with fixed charge taken out (Adachi et al., ECS Transactions 11(4), 157, 2007).", "limits": "There is no silicon channel, gate metal or fixed charge, and the layer was put at the interface by hand. The potentials have no explicit long-range electrostatics. PET-MAD's energies favour large dipoles more than r²SCAN's do, so it probably exaggerates differences between layers. The slab's free faces can set its gap. The melt's height is fixed by an assumed volume for each oxide, which the added thickness mostly repeats.", "note": "This is one small glass. Its step scatters from glass to glass by 0.6 to 1.2 V, depending on the layer, so only the mean of many is a prediction. A state's shares are as our DFT code divides it among the atoms, and another division would give other shares.", "caution": "Some of these results are doubtful; see the notes after them.", "zero_of_the_shifts": "The blank only adds HfO₂ to HfO₂, which should shift nothing, yet its vacuum step lies 0.21 ± 0.05 V from that of the stack with no layer, for an unknown cause. So the zero of these shifts is unsure by about that much, and those from the blank were mostly more negative than the measured ones.", "threshold_shift_of_all_cells_V": {"mean": -0.239, "standard_error": 0.07, "cells": 127, "mean_from_the_stack_with_no_layer": -0.028}, "r2SCAN": {"vacuum_step_hafnia_less_silica_eV": -1.74, "slab_gap_eV": 3.699, "highest_filled_state_shares": {"O": 0.96, "Si": 0.03, "Hf": 0.0, "Sc": 0.0, "Nd": 0.01}, "lowest_empty_state_shares": {"O": 0.39, "Si": 0.0, "Hf": 0.61, "Sc": 0.0, "Nd": 0.0}, "threshold_shift_V": -0.098, "largest_force_left_eV_per_angstrom": 0.11, "dopants": {"Nd": {"effective_coordination_number": 4.76, "oxygen_bond_angstrom": 2.382, "share_of_its_oxygens_on_Si": 0.44, "share_of_its_oxygens_on_Hf": 0.67}, "Sc": {"effective_coordination_number": 4.45, "oxygen_bond_angstrom": 2.058, "share_of_its_oxygens_on_Si": 0.56, "share_of_its_oxygens_on_Hf": 0.56}}, "Si_O_Si_bridges": 42, "oxygens_on_one_Si": 11, "O_O_bonds": 0}, "structure_from_the_learned_potentials": {"cell_angstrom": [10.5, 10.5, 28.0], "elements": "O Si Si O O Si Si O O Si O O O O O O Si Si O O O O O Si O O O O O Si O O Si Si Si O O O O O Si O Si O O Si O Si O O O O O O Si Si Si O Si O Si O O O O O Si Si Si O O O O O O O Hf O O Hf Hf O Hf O Hf O O Hf O O O Hf O O Hf O Hf O O Hf O O O O Hf O O O Hf Hf O O O Hf O Hf O Hf O O O Hf O Hf O Hf O O O Hf O O Hf O O Hf O Hf O O O Hf O O O Sc O O O Sc Nd Nd O O", "tags": "0111011010010010000011001111000001011000110100110100011000110100110110001221211212112121121222211112112222122112222121112112211212111221221121221111111111", "positions_angstrom": [[3.617, 1.126, 7.468], [10.025, 2.738, 11.141], [6.457, 0.433, 11.086], [7.491, 0.668, 9.919], [2.63, 7.328, 5.641], [5.721, 5.967, 12.517], [3.447, 1.317, 11.344], [6.095, 4.151, 5.878], [6.237, 7.151, 13.453], [1.507, 3.139, 6.264], [9.418, 0.23, 6.095], [2.001, 8.365, 10.068], [2.141, 4.634, 6.025], [0.182, 6.115, 6.087], [10.007, 6.212, 11.432], [10.441, 2.784, 5.932], [6.279, 2.517, 6.069], [1.749, 6.162, 6.417], [7.219, 9.412, 6.947], [8.988, 1.961, 8.018], [4.968, 0.844, 10.815], [0.32, 2.656, 12.522], [2.459, 2.173, 5.367], [8.832, 9.543, 7.048], [6.192, 3.131, 10.31], [4.351, 8.56, 11.08], [6.78, 4.683, 12.526], [2.106, 8.061, 12.614], [9.32, 8.074, 6.652], [2.61, 7.685, 8.737], [4.846, 8.746, 6.408], [6.202, 2.205, 7.667], [6.778, 5.261, 6.869], [9.314, 7.842, 15.223], [9.443, 6.507, 7.023], [10.021, 1.312, 10.343], [8.438, 2.927, 11.667], [1.699, 2.822, 7.859], [9.465, 6.393, 8.655], [7.808, 2.2, 5.617], [1.708, 8.122, 14.174], [5.812, 6.454, 10.938], [3.26, 8.761, 6.185], [6.826, 10.218, 12.403], [5.09, 1.649, 5.352], [9.194, 1.832, 6.393], [2.729, 1.709, 9.948], [2.766, 8.868, 11.41], [9.324, 9.931, 8.546], [10.31, 3.992, 10.113], [3.969, 6.852, 9.051], [2.619, 8.9, 7.662], [6.53, 4.688, 8.368], [1.786, 9.622, 14.799], [7.305, 3.981, 11.161], [3.077, 2.262, 8.495], [6.088, 8.315, 7.314], [6.265, 6.781, 6.824], [9.552, 5.51, 10.083], [2.692, 10.443, 11.801], [3.602, 1.123, 5.837], [3.497, 2.471, 12.412], [8.343, 5.433, 6.524], [1.749, 6.509, 8.025], [0.11, 7.641, 14.282], [7.997, 5.083, 10.258], [5.746, 3.326, 8.746], [8.983, 0.857, 9.214], [5.076, 7.526, 10.033], [5.972, 8.356, 8.947], [3.092, 10.142, 5.334], [4.138, 3.494, 8.595], [1.759, 7.906, 17.122], [0.324, 7.933, 20.642], [0.372, 9.684, 22.597], [9.375, 5.926, 18.336], [1.738, 9.682, 21.122], [1.412, 4.997, 13.699], [9.614, 8.11, 16.813], [6.987, 2.676, 21.141], [0.421, 8.056, 18.508], [5.576, 0.93, 20.652], [8.29, 2.521, 16.766], [3.699, 4.774, 18.126], [9.579, 4.427, 22.233], [8.304, 9.097, 14.97], [8.431, 9.68, 22.662], [0.283, 4.455, 18.587], [1.275, 4.522, 16.87], [8.098, 4.426, 20.854], [9.226, 3.026, 15.177], [6.987, 6.177, 21.14], [3.174, 9.68, 22.656], [8.433, 6.18, 22.662], [1.738, 2.682, 21.119], [6.84, 9.721, 18.99], [5.504, 8.105, 18.508], [7.029, 4.303, 16.986], [6.967, 0.894, 16.946], [6.99, 9.678, 21.136], [1.491, 9.74, 19.032], [8.594, 6.371, 15.258], [5.617, 2.676, 22.613], [5.571, 4.425, 20.654], [1.737, 6.182, 21.122], [2.853, 7.933, 20.838], [1.434, 6.199, 19.008], [8.102, 7.928, 20.849], [9.577, 7.929, 22.232], [5.531, 4.23, 18.503], [6.994, 7.992, 17.132], [5.573, 7.921, 20.653], [8.432, 2.676, 22.666], [9.579, 0.929, 22.231], [5.618, 6.174, 22.613], [2.751, 6.09, 16.788], [0.322, 4.431, 20.641], [5.586, 0.902, 18.476], [9.528, 9.727, 18.727], [9.549, 2.818, 18.268], [0.374, 2.682, 22.598], [2.721, 2.994, 16.897], [6.699, 2.621, 19.062], [4.32, 4.43, 22.234], [5.616, 9.678, 22.603], [3.069, 4.062, 13.718], [6.464, 6.12, 18.872], [2.855, 0.93, 20.836], [9.537, 0.743, 16.68], [4.32, 7.929, 22.234], [4.31, 7.298, 17.213], [4.286, 5.368, 12.831], [0.368, 0.926, 18.427], [2.851, 4.434, 20.838], [0.373, 6.18, 22.599], [8.215, 9.728, 17.261], [0.326, 0.936, 20.64], [4.322, 0.929, 22.233], [1.651, 1.199, 16.939], [1.56, 2.748, 18.971], [8.104, 0.928, 20.846], [7.851, 6.147, 17.175], [3.175, 2.681, 22.649], [3.174, 6.183, 22.654], [4.916, 9.484, 15.101], [6.393, 8.991, 14.032], [2.776, 7.243, 15.003], [4.411, 9.803, 18.033], [2.419, 2.474, 14.948], [3.379, 9.088, 16.213], [0.584, 1.279, 14.649], [9.811, 4.978, 13.429], [4.508, 2.391, 17.697], [3.599, 4.565, 15.623]]}, "structure_after_r2SCAN": {"cell_angstrom": [10.5, 10.5, 28.0], "elements": "O Si Si O O Si Si O O Si O O O O O O Si Si O O O O O Si O O O O O Si O O Si Si Si O O O O O Si O Si O O Si O Si O O O O O O Si Si Si O Si O Si O O O O O Si Si Si O O O O O O O Hf O O Hf Hf O Hf O Hf O O Hf O O O Hf O O Hf O Hf O O Hf O O O O Hf O O O Hf Hf O O O Hf O Hf O Hf O O O Hf O Hf O Hf O O O Hf O O Hf O O Hf O Hf O O O Hf O O O Sc O O O Sc Nd Nd O O", "tags": "0111011010010010000011001111000001011000110100110100011000110100110110001221211212112121121222211112112222122112222121112112211212111221221121221111111111", "positions_angstrom": [[3.617, 1.126, 7.468], [10.103, 2.74, 11.115], [6.481, 0.47, 11.055], [7.527, 0.687, 9.904], [2.63, 7.328, 5.641], [5.855, 6.018, 12.476], [3.499, 1.325, 11.3], [6.095, 4.151, 5.878], [6.405, 7.203, 13.394], [1.507, 3.139, 6.264], [9.418, 0.23, 6.095], [2.022, 8.404, 10.052], [2.141, 4.634, 6.025], [0.182, 6.115, 6.087], [9.99, 6.17, 11.437], [10.441, 2.784, 5.932], [6.279, 2.517, 6.069], [1.749, 6.162, 6.417], [7.219, 9.412, 6.947], [8.988, 1.961, 8.018], [4.99, 0.826, 10.736], [0.419, 2.666, 12.488], [2.459, 2.173, 5.367], [8.832, 9.543, 7.048], [6.23, 3.122, 10.309], [4.395, 8.558, 11.068], [6.882, 4.709, 12.499], [2.192, 8.061, 12.557], [9.32, 8.074, 6.652], [2.61, 7.685, 8.737], [4.846, 8.746, 6.408], [6.202, 2.205, 7.667], [6.778, 5.261, 6.869], [9.485, 7.867, 15.119], [9.443, 6.507, 7.023], [10.072, 1.313, 10.32], [8.526, 2.944, 11.663], [1.699, 2.822, 7.859], [9.465, 6.393, 8.655], [7.808, 2.2, 5.617], [1.869, 8.169, 14.12], [5.907, 6.473, 10.889], [3.26, 8.761, 6.185], [6.87, 10.328, 12.406], [5.09, 1.649, 5.352], [9.194, 1.832, 6.393], [2.72, 1.697, 9.937], [2.824, 8.899, 11.371], [9.324, 9.931, 8.546], [10.382, 3.992, 10.086], [3.969, 6.852, 9.051], [2.619, 8.9, 7.662], [6.53, 4.688, 8.368], [1.917, 9.684, 14.713], [7.369, 3.964, 11.143], [3.077, 2.262, 8.495], [6.088, 8.315, 7.314], [6.265, 6.781, 6.824], [9.586, 5.488, 10.06], [2.75, 10.464, 11.799], [3.602, 1.123, 5.837], [3.607, 2.509, 12.327], [8.343, 5.433, 6.524], [1.749, 6.509, 8.025], [0.296, 7.648, 14.224], [8.045, 5.017, 10.182], [5.746, 3.326, 8.746], [9.013, 0.86, 9.208], [5.095, 7.517, 10.021], [5.972, 8.356, 8.947], [3.092, 10.142, 5.334], [4.138, 3.494, 8.595], [1.94, 7.954, 16.99], [0.56, 8.001, 20.518], [0.608, 9.752, 22.473], [9.594, 5.966, 18.216], [1.974, 9.75, 20.998], [1.559, 5.033, 13.678], [9.789, 8.126, 16.711], [7.223, 2.744, 21.017], [0.635, 8.107, 18.385], [5.812, 0.998, 20.528], [8.515, 2.585, 16.652], [3.94, 4.824, 18.002], [9.815, 4.494, 22.109], [8.496, 9.136, 14.859], [8.667, 9.748, 22.538], [0.516, 4.523, 18.469], [1.51, 4.585, 16.766], [8.334, 4.493, 20.73], [9.46, 3.102, 15.077], [7.223, 6.244, 21.016], [3.41, 9.748, 22.533], [8.669, 6.248, 22.538], [1.974, 2.749, 20.996], [7.083, 9.793, 18.864], [5.724, 8.183, 18.39], [7.271, 4.362, 16.868], [7.198, 0.958, 16.813], [7.226, 9.746, 21.012], [1.725, 9.791, 18.908], [8.771, 6.391, 15.14], [5.853, 2.744, 22.489], [5.807, 4.493, 20.53], [1.973, 6.25, 20.998], [3.089, 8.001, 20.714], [1.665, 6.265, 18.898], [8.338, 7.996, 20.725], [9.813, 7.996, 22.108], [5.769, 4.284, 18.38], [7.191, 8.06, 17.004], [5.809, 7.989, 20.53], [8.668, 2.743, 22.542], [9.815, 0.997, 22.107], [5.854, 6.242, 22.489], [2.993, 6.151, 16.648], [0.558, 4.499, 20.517], [5.831, 0.967, 18.351], [9.759, 9.793, 18.588], [9.792, 2.884, 18.134], [0.61, 2.75, 22.474], [2.962, 3.058, 16.801], [6.949, 2.681, 18.94], [4.556, 4.498, 22.11], [5.852, 9.746, 22.479], [3.205, 4.108, 13.623], [6.695, 6.186, 18.754], [3.091, 0.998, 20.712], [9.776, 0.81, 16.543], [4.556, 7.997, 22.11], [4.493, 7.384, 17.138], [4.413, 5.448, 12.798], [0.609, 0.981, 18.299], [3.087, 4.502, 20.714], [0.609, 6.248, 22.475], [8.443, 9.792, 17.124], [0.562, 1.004, 20.516], [4.558, 0.996, 22.109], [1.915, 1.214, 16.839], [1.801, 2.809, 18.846], [8.34, 0.996, 20.722], [8.061, 6.214, 17.075], [3.411, 2.749, 22.525], [3.41, 6.251, 22.53], [5.078, 9.559, 15.071], [6.534, 9.045, 13.982], [2.999, 7.33, 14.907], [4.636, 9.885, 17.949], [2.619, 2.529, 14.873], [3.539, 9.199, 16.168], [0.795, 1.332, 14.592], [9.947, 4.967, 13.408], [4.763, 2.458, 17.574], [3.826, 4.611, 15.514]]}, "notes_on_the_results": {"known_limit": "Where our DFT code holds a lanthanide's 4f shell in the core, it uses pslibrary's PAW files with an added f projector. That projector was set by agreement with VASP, so a repeat in VASP isn't wholly independent. "}, "run_times": ["melt and quench of 2 cells with the learned potential PET-MAD, 64 runs (154 atoms): 2,997 to 4,966 s each on 4 vCPUs (AMD EPYC, Intel Xeon).", "r²SCAN relaxation in our DFT code, 128 runs (154 atoms): 98 to 805 s each on 16 vCPUs (AMD EPYC, Intel Xeon).", "HSE06 single point in our DFT code, 4 runs (154 atoms): 372 to 585 s each on 16 vCPUs (AMD EPYC)."]}